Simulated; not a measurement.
{"formula": "Tl3YbS3", "space_group": "P2_1/m", "property": "refractive index and optical absorption", "method": {"name": "r²SCAN+rVV10 by independent particles, moved to HSE06's gap, without excitons, local fields, phonons or spin–orbit coupling", "program": "dft", "known_error": "We have no test on compounds of ytterbium, and in our tests on 54 other crystals with direct gaps over 1.2 eV, it missed the refractive index measured below the gap by 3% on average."}, "notes": ["Spin–orbit coupling, which is left out, splits a partly filled f shell, and may change the gap and this spectrum markedly.", "The onsets share the error of HSE06's gap. We have no test on such magnets, and in our tests on 44 magnetic insulators of 3d metals HSE06 missed the measured gap by 0.7 eV on average.", "The remaining notes are on the crystal's structure and ground state.", "r²SCAN binds trivalent Yb too weakly, by about 0.6 eV for each Yb atom beyond its usual error, and divalent YbCl₂ by 0.4, in our tests against measurement. It also puts Yb's filled 4f levels too high, which narrows the gap of a compound of divalent Yb or closes it.", "Beside the open 4f shell of trivalent Ce, Eu or Yb, the gap in r²SCAN+rVV10 usually opens at the 4f levels, and was 4 to 8 times too narrow in our tests on five oxides.", "r²SCAN+rVV10 can choose the wrong magnetic order, or give one to a crystal that really has none."], "caution": "Some of these results are doubtful; see the notes after them.", "values": {"refractive_index_at_long_wavelengths": 2.94, "electronic_permittivity": 8.64, "refractive_index_at_589_nm": 2.04, "refractive_index_at_589_nm_by_polarisation": {"at 13° from b": 1.97, "at 14° from a": 1.7, "at 7° from c": 2.68}, "birefringence_at_long_wavelengths": 0.355, "birefringence_at_589_nm": 0.976, "abbe_number": null, "onset_of_direct_absorption_at_1_per_μm_eV": 1.57, "onset_above_band_gap_eV": 0.08, "onset_of_direct_absorption_at_10_per_μm_eV": 1.57, "direct_absorption_at_589_nm_per_μm": 29, "efficiency_of_an_ideal_solar_cell_0.5_μm_thick_by_direct_absorption_percent": 29.0}, "structure": {"cell": {"a": 8.409, "b": 3.998, "c": 11.589, "beta": 95.8}, "sites": [["Tl", "2e", 0.1097, 0.25, 0.3554], ["Tl", "2e", 0.1661, 0.25, 0.8591], ["Tl", "2e", 0.6618, 0.25, 0.8809], ["Yb", "2e", 0.6123, 0.25, 0.3831], ["S", "2e", 0.171, 0.25, 0.6063], ["S", "2e", 0.5867, 0.25, 0.1493], ["S", "2e", 0.6052, 0.25, 0.6161]], "relaxed_in": "r²SCAN+rVV10", "starting_structure": "a guess, made by putting other elements into another crystal's structure, and relaxing or resizing it with learned potentials"}, "ground_state": {"method": "r²SCAN+rVV10", "program": "dft", "energy_above_hull_meV_per_atom": 1, "magnetic_order": "antiferromagnetic"}, "notes_on_the_results": {"notes": ["The shift to HSE06's gap, of 1.41 eV, is probably set by d or f levels. It would then be false for the other transitions, and this spectrum far from the real one.", "Every transition is moved up by 1.41 eV, which makes the least direct gap 1.57 eV, as in HSE06. The band gap in HSE06 is 1.49 eV, and without phonons nothing is absorbed between the two.", "The transition across r²SCAN+rVV10's least direct gap is weak: its Kane energy 2|p|²/m is 0.04 eV, as a mean over polarisations. The first transition at that point whose mean Kane energy is 1 eV or more lies 2.60 eV higher. But absorption is strong just above that gap, so the transition across the least direct gap doesn't describe the edge.", "Up to 9 eV, the mean ε₂, smoothed by 0.1 eV, has peaks of 9.8 at 1.9 eV and 12 at 5.8 eV.", "Light of 589 nm lies above the direct gap, so the index there is the real part of a complex one, which we haven't tested and which can change fast with the wavelength. The mean index doesn't rise from 656 nm to 486, where it is 3.75 and 2.23, so it has no Abbe number.", "Sunlight (AM1.5G) offers 29.3 mA/cm² above the band gap of 1.49 eV, of which a film 500 nm thick on a mirror, with no reflection at its front, absorbs 26.5 by direct transitions. With only the radiative loss of a perfect absorber with that gap, a film's efficiency would be 29.0%. That is as uncertain as the absorption near the edge.", "The shift exceeds the gap that it corrects, so the strength of the absorption near the edge is uncertain. Where that absorption is strong, the index is uncertain too, even at long wavelengths. In a magnet one shift for all transitions is crude, and those within an ion's own shell, which colour many such crystals, are missing. With Tl, spin–orbit coupling could lower the edge by anything from almost nothing to about 1.2 eV, and no value from this spectrum is corrected for that. If p, d or f levels of Tl form a band edge, spin–orbit coupling mixes them, which can brighten a weak or forbidden transition, though not one that parity forbids. r²SCAN+rVV10 misplaces the f levels of Yb, so the transitions from or to them are unreliable.", "The remaining notes are on the crystal's structure and ground state.", "The ground state's band edges weren't searched for again with spin–orbit coupling, so its gap with that may be too wide."]}, "run_times": {"this_property": ["HSE06 single point with band energies (28 atoms, 12 k-points, bands at 10 k-points, spin-polarised): 1.7 h on 32 vCPUs (Intel Xeon).", "r²SCAN+rVV10 single point with independent-particle optics, 2 runs (28 atoms, 120 k-points, spin-polarised): 5.0 min (1 k-point for the optics, 56 empty bands) and 95 min (158 empty bands, k·p interpolation between the k-points) on 16 vCPUs (AMD EPYC).", "Together these used 82 vCPU-hours."]}}